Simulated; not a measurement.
{"subject": "Segregation of Ni in place of Al to the Σ3 (112)[1-10] symmetric tilt boundary of Al3Sc (L12)", "series": ["Guests in place of Al at the Σ3 (112)[1-10] symmetric tilt boundary of Al3Sc (L12), in which the guest changes", "Ni in place of Al at the grain boundaries of Al3Sc (L12), in which the boundary changes"], "method": "Plane-wave PAW r²SCAN, at a cutoff of 480 eV, with no spin–orbit coupling, zero-point energy or entropy. The periodic cell has 240 sites and one guest for every 1.64 nm² of the boundary, 13.6 Å from its images. Its size is fixed, and its second boundary, whose atoms are held, is 12.8 Å away. The learned potential PET-MAD proposed forms at the boundary from 87 starts. r²SCAN relaxed 7 of those forms, mostly the likeliest to be lowest. The perfect crystal, in a cell of 108 sites, was searched likewise. Throughout, the perfect crystal included, the guest replaces one Al atom. It may prefer another sort of site, which isn't compared here. A guest beside a vacancy wasn't tried, and a large one may lie lower there. Relaxations ran to 0.015 eV/Å, looser than the program's default, on 2 k-points with a Gaussian smearing of 0.25 eV. Each energy is a single point on 15 k-points, at a smearing of 0.15 eV, with a search for lower electronic states, extrapolated to no smearing. In those the program solves a few k-points and interpolates to the rest, which isn't its default, and the search's trials take a coarser mesh. The other cells' meshes are about as dense. The other methods are such single points on r²SCAN's lowest structures, scaled to their own volume of Al3Sc: PBEsol (360 eV, lengths × 0.9961) and RPBE (360 eV, lengths × 1.0128). Neighbours are an element's atoms up to 1.25 times as far as its nearest. A Bader charge is left out where the program warned that the basins are ill-defined. A segregation energy is a form's energy less that of the guest's lowest form in the perfect crystal, so a negative one means that the boundary binds it. Whether the guest would dissolve or precipitate isn't tested.", "known_errors": "In our tests on 6 cases in conducting compounds, twice the area moved the lowest segregation energy by 0.03 eV on average (3% of the mean size, and at most 0.05 eV), and the change in the work of separation by 0.02 eV on average (2% of the mean size, and at most 0.03 eV). Harder searches on other potentials found a form over 0.05 eV lower, in the bulk or at the boundary, in 1 of 20 random cases, and on the faces in 1 of 20. The wider cells were of NiAl, RuAl and TiN, the searches were in those, ZrN and TaN, and neither had a silicide or an antisite.", "lab_check": "Too few measurements could be compared to pass or fail our segregation energies in conducting compounds. Against the only one, a loosely measured free energy in NiAl, r²SCAN bound the guest too strongly, by 438% of the measured size.", "clean_boundary": {"method": "r²SCAN", "crystal": "L12", "sigma": 3, "disorientation_deg": 60.0, "energy_J_m2": 0.94, "excess_volume_A": 0.29, "roomiest_hole_radius_A": 2.17, "roomiest_hole_radius_in_the_bulk_A": 2.04, "repeat_in_coincidence_cells": 2, "found_by": "A search of 9,263 trials on interatomic potentials, ranked by the learned PET-MAD, varied the grains' slide, the boundary's number of atoms and its repeat, at the crystal's composition. r²SCAN relaxed the lowest candidates, and this is the lowest of those that ended soundly, or the simplest that ties with it. Another form lies within 3% of its energy."}, "in_the_perfect_crystal": [{"form": "in place of Al", "r²SCAN": {"site_without_the_guest": {"neighbours": "4 Sc at a mean 2.89 Å and 8 Al at a mean 2.89 Å", "Voronoi_volume_A3": 17.1}, "guest_to_neighbours_A": {"Al": [2.77, 2.77, 2.77, 2.77, 2.77, 2.77, 2.77, 2.77], "Sc": [2.92, 2.92, 2.92, 2.92]}, "guest_Voronoi_volume_A3": 15.8, "largest_move_of_the_host_A": 0.12, "guest_Bader_charge_e": -1.16}}], "at_the_boundary": [{"form": "in place of Al, 1.9 Å from the plane (the tightest site)", "such_places_per_nm2": 1.22, "r²SCAN": {"site_without_the_guest": {"neighbours": "8 Al at a mean 2.81 Å and 3 Sc at a mean 2.88 Å", "Voronoi_volume_A3": 16.6}, "guest_to_neighbours_A": {"Al": [2.51, 2.51, 2.68, 2.69, 2.71, 2.71, 2.77, 2.78], "Sc": [2.74, 2.98, 2.98]}, "guest_Voronoi_volume_A3": 14.7, "largest_move_of_the_host_A": 0.21, "guest_Bader_charge_e": -1.6, "segregation_energy_eV": -0.21}}, {"form": "in place of Al, 1.9 Å from the plane", "such_places_per_nm2": 2.44, "r²SCAN": {"site_without_the_guest": {"neighbours": "8 Al at a mean 2.85 Å and 3 Sc at a mean 2.91 Å", "Voronoi_volume_A3": 17.4}, "guest_to_neighbours_A": {"Al": [2.6, 2.61, 2.62, 2.66, 2.66, 2.7, 2.85, 2.9], "Sc": [2.89, 2.91, 3.01]}, "guest_Voronoi_volume_A3": 15.3, "largest_move_of_the_host_A": 0.27, "guest_Bader_charge_e": -1.47, "segregation_energy_eV": -0.02}}, {"form": "in place of Al, 1.9 Å from the plane", "such_places_per_nm2": 1.22, "r²SCAN": {"site_without_the_guest": {"neighbours": "8 Al at a mean 2.86 Å and 4 Sc at a mean 2.96 Å", "Voronoi_volume_A3": 16.9}, "guest_to_neighbours_A": {"Al": [2.55, 2.55, 2.67, 2.67, 2.73, 2.73, 2.88, 2.89], "Sc": [2.87, 2.94, 2.95, 3.36]}, "guest_Voronoi_volume_A3": 15.2, "largest_move_of_the_host_A": 0.21, "guest_Bader_charge_e": -1.42, "segregation_energy_eV": -0.01}}, {"form": "in place of Al, 0.3 Å from the plane", "such_places_per_nm2": 2.44, "r²SCAN": {"site_without_the_guest": {"neighbours": "7 Al at a mean 2.82 Å and 3 Sc at a mean 2.80 Å", "Voronoi_volume_A3": 17.1}, "guest_to_neighbours_A": {"Al": [2.56, 2.6, 2.67, 2.69, 2.71, 2.77, 2.9], "Sc": [2.76, 2.77, 2.77]}, "guest_Voronoi_volume_A3": 15.5, "largest_move_of_the_host_A": 0.15, "segregation_energy_eV": 0.0}}, {"form": "in place of Al, 0.9 Å from the plane", "such_places_per_nm2": 2.44, "r²SCAN": {"site_without_the_guest": {"neighbours": "8 Al at a mean 2.86 Å and 3 Sc at a mean 3.00 Å", "Voronoi_volume_A3": 17.8}, "guest_to_neighbours_A": {"Al": [2.5, 2.55, 2.63, 2.64, 2.68, 2.7, 2.81, 2.99], "Sc": [2.89, 2.94, 3.23]}, "guest_Voronoi_volume_A3": 15.2, "largest_move_of_the_host_A": 0.41, "segregation_energy_eV": 0.08}}, {"form": "off its site, on the plane, with one Al site left empty 2.0 Å away", "such_places_per_nm2": 2.44, "r²SCAN": {"site_without_the_guest": {"neighbours": "6 Al at a mean 2.80 Å and 4 Sc at a mean 2.84 Å", "Voronoi_volume_A3": 17.3}, "guest_off_that_site_A": 1.99, "guest_to_neighbours_A": {"Al": [2.31, 2.34, 2.37, 2.37, 2.4, 2.48], "Sc": [2.99, 3.21, 3.48, 3.51]}, "guest_Voronoi_volume_A3": 14.6, "largest_move_of_the_host_A": 0.3, "guest_Bader_charge_e": -3.46, "segregation_energy_eV": 0.12}}, {"form": "in place of Al, 2.3 Å from the plane (the roomiest site)", "such_places_per_nm2": 2.44, "r²SCAN": {"site_without_the_guest": {"neighbours": "7 Al at a mean 2.92 Å and 4 Sc at a mean 3.08 Å", "Voronoi_volume_A3": 18.9}, "guest_off_that_site_A": 0.44, "guest_to_neighbours_A": {"Al": [2.6, 2.62, 2.69, 2.7, 2.75, 2.77, 2.77], "Sc": [2.78, 2.83, 2.9]}, "guest_Voronoi_volume_A3": 16.3, "largest_move_of_the_host_A": 0.45, "guest_Bader_charge_e": -1.38, "segregation_energy_eV": 0.36}}], "lowest_form": {"segregation_energy_eV": {"r²SCAN": -0.21, "PBEsol": -0.21, "RPBE": -0.12}, "agreement": "The methods agree on the sign. In r²SCAN, PBEsol and RPBE the boundary binds the guest. They span 0.09 eV, or 43% of the largest."}, "cohesion": {"method": "The cell is parted at the weakest cut that was found for the clean boundary (others may be as weak) by 13 Å of vacuum, with a dipole correction, and relaxed. The change in the work of separation is the guest's energy on the faces less that in its lowest form at the boundary (Rice and Wang's measure), so a positive one strengthens it and a negative one embrittles it. This is ideal brittle parting, with no plasticity, and it matters only as far as the guest gathers there. r²SCAN relaxed 4 of the potential's forms on the faces.", "lab_check": "Too few measurements could be compared to pass or fail our changes to cohesion in conducting compounds. r²SCAN had the right sign for 0 of 2 guests that mechanical tests find to strengthen NiAl's boundaries, or for 2 of 2 with the guest left where the cut finds it. No other compound was checked.", "doubts": ["Some of these results are doubtful; see the notes after them."], "with_the_guest_in_its_lowest_form_on_or_just_under_either_face": {"form": "in place of Al, 0.7 Å beneath the outermost plane of a face that ends in Al, though open to the vacuum", "r²SCAN": {"site_without_the_guest": {"neighbours": "6 Al at a mean 2.78 Å and 3 Sc at a mean 3.90 Å"}, "guest_off_that_site_A": 0.59, "guest_to_neighbours_A": {"Al": [2.27, 2.37, 2.38, 2.54, 2.59, 2.66]}, "largest_move_of_the_host_A": 0.38, "guest_Bader_charge_e": -2.46, "change_in_work_function_eV": 0.07, "segregation_energy_eV": -0.53}, "change_in_work_of_separation_eV_per_guest": {"r²SCAN": -0.32, "PBEsol": -0.23, "RPBE": -0.26}, "at_this_coverage": {"r²SCAN": {"J_m2": -0.03, "percent_of_the_clean_work": -1.3}}, "agreement": "The methods agree on the sign. In r²SCAN, PBEsol and RPBE it lowers the work of separation of the boundary. They span 0.09 eV, or 28% of the largest."}, "with_the_guest_left_where_that_cut_finds_it": {"form": "in place of Al, 1.1 Å beneath the outermost plane of a face that ends in Al and Sc, though open to the vacuum", "r²SCAN": {"site_without_the_guest": {"neighbours": "4 Al at a mean 2.78 Å and 3 Sc at a mean 2.90 Å"}, "guest_off_that_site_A": 0.7, "guest_to_neighbours_A": {"Al": [2.37, 2.38, 2.42, 2.45], "Sc": [2.76, 2.76, 3.02]}, "largest_move_of_the_host_A": 0.14, "guest_Bader_charge_e": -2.53, "change_in_work_function_eV": -0.08, "segregation_energy_eV": 0.42}, "change_in_work_of_separation_eV_per_guest": {"r²SCAN": 0.62, "PBEsol": 0.62, "RPBE": 0.56}, "at_this_coverage": {"r²SCAN": {"J_m2": 0.06, "percent_of_the_clean_work": 2.5}}, "agreement": "The methods agree on the sign. In r²SCAN, PBEsol and RPBE it raises the work of this parting, which isn't the easiest. They span 0.06 eV, or 10% of the largest."}, "notes_on_the_results": {"doubts": ["In r²SCAN, on the faces, the cell without the guest is magnetic, which may be an artefact."]}}, "structure": {"about": "The lowest form at the boundary, relaxed in r²SCAN, in Å, from the guest outwards. The boundary is normal to z.", "cell": [[11.559, 7.078, 0.0], [-11.559, 7.078, 0.0], [0.0, 0.0, 25.61]], "atoms": "Ni 0.00 0.00 0.00; Al -1.32 0.45 2.08; Al 1.33 0.45 2.08; Al 1.42 -2.08 0.94; Al -1.42 -2.08 0.94; Al 1.38 0.14 -2.32; Al -1.38 0.14 -2.33; Sc 0.00 -2.24 -1.58; Al -1.35 2.39 -0.37; Al 1.35 2.40 -0.37; Sc -2.97 0.15 -0.08; Sc 2.97 0.15 -0.08; Al -2.88 -2.23 -1.55; Al 2.88 -2.23 -1.55; Al 0.00 2.91 2.76; Al 0.00 2.48 -3.18; Al 1.41 -1.90 3.70; Al -1.41 -1.90 3.70; Sc 0.00 0.46 4.61; Al 1.42 -4.49 -0.39; Al -1.42 -4.49 -0.39; Sc 2.83 2.77 2.74; Sc -2.83 2.78 2.74; Al -1.45 -2.22 -4.04; Al 1.46 -2.22 -4.04; Al -4.23 -2.15 0.99; Al 4.23 -2.15 0.99; Al -4.30 0.29 2.29; Al 4.31 0.28 2.29; Sc 0.00 0.13 -4.90; Sc -2.87 2.49 -3.13; Sc 2.88 2.49 -3.13; Al 0.00 -4.16 2.69; Al -4.35 0.13 -2.45; Al 4.36 0.13 -2.45; Al -4.27 2.60 -0.53; Al 4.28 2.59 -0.53; Sc 0.00 4.80 -1.57; Al 1.43 4.84 0.99; Al -1.43 4.84 0.99; Al 2.87 0.43 4.59; Al -2.87 0.43 4.59; Al 0.00 -4.60 -3.16; Al -2.89 0.15 -4.91; Al 2.89 0.15 -4.91; Sc 2.82 -4.28 2.73; Sc -2.82 -4.28 2.73; Al -5.81 0.25 0.02; Al 5.81 0.25 0.02; Al -2.87 4.83 -1.53; Al 2.87 4.83 -1.53; Al 4.40 -2.03 3.70; Al -4.40 -2.03 3.70; Al 1.45 2.80 5.35; Al -1.45 2.80 5.35; Sc -2.88 -4.58 -3.15; Sc 2.88 -4.58 -3.15; Al -4.35 -2.22 -4.05; Al 4.35 -2.22 -4.05; Sc -5.79 -2.20 -1.52; Sc 5.79 -2.20 -1.52; Al -1.45 2.50 -5.69; Al 1.45 2.50 -5.69; Al -1.45 4.84 -4.05; Al 1.45 4.84 -4.05; Al 0.00 -1.95 6.21; Al -1.41 5.14 3.74; Al 1.41 5.14 3.74; Sc -5.78 2.74 2.00; Sc 5.78 2.74 2.01; Al 0.00 -2.21 -6.56; Al 0.00 -6.95 -0.03; Al 1.44 -4.26 5.33; Al -1.44 -4.26 5.33; Al -5.78 2.51 -3.17; Al 5.78 2.51 -3.17; Sc 2.89 -1.96 6.22; Sc -2.89 -1.96 6.22; Al -1.45 0.40 7.09; Al 1.44 0.40 7.09; Al 4.36 2.78 5.29; Al -4.36 2.78 5.29; Sc 5.78 0.39 4.65; Sc -5.78 0.39 4.65; Al -1.44 -4.56 -5.69; Al 1.45 -4.56 -5.69; Sc 2.90 -2.21 -6.56; Sc -2.89 -2.21 -6.56; Al 1.44 0.11 -7.44; Al -1.44 0.11 -7.44; Al -4.33 2.52 -5.70; Al 4.33 2.52 -5.70; Sc -5.78 0.15 -4.94; Sc 5.78 0.15 -4.94; Al -7.22 0.13 -2.45; Al 7.23 0.13 -2.45; Al -7.28 0.29 2.29; Al 7.28 0.29 2.29; Al -7.34 -2.15 1.00; Al 7.34 -2.14 1.00; Al -7.27 2.59 -0.55; Al 7.28 2.59 -0.55; Al 0.00 5.12 6.23; Al -4.35 -4.29 5.28; Al 4.35 -4.29 5.28; Sc 0.00 -6.63 4.65; Al 0.00 4.86 -6.56; Al 4.33 0.38 7.09; Al -4.33 0.38 7.09; Al -7.17 -2.03 3.71; Al 7.17 -2.03 3.71; Sc 0.00 2.77 7.88; Sc 0.00 2.47 -8.15; Sc 0.00 -6.95 -4.92; Sc 2.89 5.12 6.23; Sc -2.90 5.12 6.23; Al -7.22 -2.22 -4.05; Al 7.23 -2.22 -4.05; Sc 2.90 4.87 -6.56; Sc -2.89 4.86 -6.57; Al 4.35 0.13 -7.50; Al -4.35 0.13 -7.50; Sc -8.68 0.17 -0.08; Sc 8.68 0.16 -0.08; Al 5.78 -1.98 6.22; Al -5.78 -1.98 6.22; Al 2.90 2.75 7.86; Al -2.90 2.75 7.86; Sc 0.00 -4.31 7.87; Al 2.88 2.48 -8.18; Al -2.88 2.48 -8.18; Al -5.78 -2.20 -6.57; Al 5.78 -2.20 -6.57; Al 1.45 -1.95 8.73; Al -1.45 -1.95 8.73; Sc 0.00 -4.61 -8.14; Al 2.90 -4.33 7.86; Al -2.90 -4.33 7.86; Al 1.40 -2.22 -9.06; Al -1.41 -2.22 -9.06; Al -7.22 2.52 -5.70; Al 7.22 2.52 -5.70; Al 0.00 0.41 9.62; Al 2.88 -4.60 -8.18; Al -2.88 -4.60 -8.18; Al 8.68 0.44 4.62; Al -8.69 0.44 4.62; Al 4.34 -1.96 8.74; Al -4.34 -1.97 8.74; Al -8.66 0.15 -4.93; Al 8.66 0.15 -4.93; Al 0.00 0.03 -10.06; Sc 2.88 0.39 9.64; Sc -2.89 0.39 9.64; Sc 5.78 2.74 7.85; Sc -5.78 2.74 7.85; Al 7.22 0.38 7.10; Al -7.22 0.38 7.10; Al 1.45 5.13 8.74; Al -1.45 5.13 8.74; Sc -5.78 2.52 -8.15; Sc 5.78 2.52 -8.15; Al 4.39 -2.14 -9.10; Al -4.39 -2.14 -9.10; Al 1.40 4.86 -9.06; Al -1.41 4.86 -9.06; Al -7.20 0.12 -7.51; Al 7.20 0.12 -7.51; Al -10.11 0.10 -2.45; Al 10.11 0.10 -2.45; Al -10.18 0.39 2.23; Al 10.18 0.39 2.22; Sc 2.82 0.12 -10.06; Sc -2.82 0.12 -10.06; Al 1.45 2.78 10.35; Al -1.45 2.78 10.35; Al 1.39 2.53 -10.57; Al -1.39 2.53 -10.57; Al 5.78 0.38 9.62; Al -5.78 0.38 9.62; Al 1.45 -4.30 10.35; Al -1.45 -4.30 10.35; Sc 0.00 -1.95 11.21; Al 7.22 -1.97 8.75; Al -7.22 -1.97 8.74; Al 4.35 2.75 10.36; Al -4.35 2.75 10.36; Al 1.39 -4.55 -10.57; Al -1.39 -4.55 -10.57; Al 4.29 2.61 -10.51; Al -4.30 2.61 -10.51; Al 0.00 -6.67 9.63; Al 7.17 -2.14 -9.10; Al -7.17 -2.14 -9.10; Al 2.88 -1.96 11.26; Al -2.88 -1.96 11.26; Al 4.34 -4.32 10.35; Al -4.35 -4.32 10.35; Al 1.43 -1.99 -11.82; Al -1.43 -1.99 -11.82; Sc 5.78 0.16 -10.80; Sc -5.78 0.16 -10.80; Al 0.00 -7.05 -10.06; Sc 0.00 5.13 11.21; Al 10.11 0.39 7.10; Al -10.11 0.39 7.10; Al 1.42 0.33 12.36; Al -1.42 0.33 12.36; Al -10.11 0.11 -7.45; Al 10.11 0.10 -7.45; Al 2.88 5.12 11.26; Al -2.88 5.12 11.26; Al 4.22 -2.04 -11.82; Al -4.22 -2.04 -11.82; Sc 5.78 -1.99 11.28; Sc -5.78 -1.99 11.28; Al 1.43 5.09 -11.82; Al -1.43 5.09 -11.82; Sc 8.67 0.39 9.64; Sc -8.67 0.39 9.64; Al 4.28 0.30 12.25; Al -4.29 0.30 12.25; Al 7.26 2.61 -10.51; Al -7.27 2.61 -10.51; Al 0.00 2.75 12.77; Sc 8.74 0.12 -10.06; Sc -8.74 0.12 -10.06; Sc 2.90 2.72 12.73; Sc -2.90 2.72 12.73; Al 0.00 -4.33 12.77; Sc 2.90 -4.36 12.73; Sc -2.90 -4.36 12.73; Al 7.34 -2.04 -11.82; Al -7.34 -2.04 -11.82; Al 7.27 0.30 12.25; Al -7.27 0.30 12.25; Al 5.78 2.65 -12.78; Al -5.78 2.65 -12.78; Al 10.14 0.33 12.36; Al -10.14 0.33 12.36"}, "run_times": ["relaxations with the learned potential PET-MAD, which propose the guest's sites, 3 runs (108 to 240 atoms): 79 to 640 s each on 16 vCPUs (AMD EPYC).", "r²SCAN relaxation, 4 runs (108 to 240 atoms): 88 to 556 s each on 8 vCPUs (AMD EPYC, Intel Xeon).", "r²SCAN single point, with a search for lower electronic states, in the DFT code (108 atoms): 342 s on 8 vCPUs (AMD EPYC).", "r²SCAN single point, with a search for lower electronic states, in the DFT code, 6 runs (108 to 240 atoms): 22 to 178 s each on one H100.", "PBEsol stresses of the perfect crystal, for its lattice, in the DFT code (4 atoms): 5 s on 16 vCPUs (AMD EPYC).", "PBEsol single point, with a search for lower electronic states, in the DFT code, 2 runs (108 atoms): 92 to 120 s each on 8 vCPUs (AMD EPYC).", "RPBE stresses of the perfect crystal, for its lattice, in the DFT code (4 atoms): 5 s on 16 vCPUs (AMD EPYC).", "RPBE single point, with a search for lower electronic states, in the DFT code, 2 runs (108 atoms): 97 to 112 s each on 8 vCPUs (AMD EPYC).", "r²SCAN relaxation, 8 runs (240 atoms): 337 to 1,396 s each on 16 vCPUs (AMD EPYC, Intel Xeon).", "r²SCAN single point, with a search for lower electronic states, in the DFT code, 7 runs (240 atoms): 702 to 1,016 s each on 32 vCPUs (AMD EPYC, Intel Xeon).", "r²SCAN single point, with a search for lower electronic states, in the DFT code, in which at least one calculation stopped for want of memory: 365 s on 32 vCPUs (AMD EPYC).", "PBEsol single point, with a search for lower electronic states, in the DFT code, 5 runs (240 atoms): 26 to 43 s each on one H100.", "RPBE single point, with a search for lower electronic states, in the DFT code, 5 runs (240 atoms): 28 to 66 s each on one H100.", "r²SCAN relaxation, 5 runs (240 atoms): 27 to 46 s each on one H100."]}